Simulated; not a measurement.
{"formula": "SO2ClF", "space_group": "Pca2_1", "property": "refractive index and optical absorption", "method": {"name": "r²SCAN+rVV10 by independent particles, moved to HSE06's gap, without excitons, local fields, phonons or spin–orbit coupling", "program": "dft", "known_error": "In our tests on three crystals of molecules or rare-gas atoms the refractive index was 6 to 9% too high, partly because their relaxed cells are denser than the measured ones."}, "notes": ["The onsets rest on HSE06's gap, which is too narrow in such crystals, and leave out excitons, which lower a real edge and so take back much of that error, or reverse it. In our two tests, that gap lay 0.3 and 0.4 eV above the measured edge of absorption.", "The remaining notes are on the crystal's structure and ground state.", "In a crystal of molecules, the gap in r²SCAN+rVV10 was typically 35 to 45% narrower than by G₀W₀ in our tests."], "values": {"refractive_index_at_long_wavelengths": 1.58, "electronic_permittivity": 2.51, "refractive_index_at_589_nm": 1.6, "refractive_index_at_589_nm_by_polarisation": {"along a": 1.6, "along b": 1.55, "along c": 1.64}, "birefringence_at_long_wavelengths": 0.088, "birefringence_at_589_nm": 0.094, "abbe_number": 59, "onset_of_direct_absorption_at_1_per_μm_eV": 6.98, "onset_above_band_gap_eV": 0.23, "onset_of_direct_absorption_at_10_per_μm_eV": 7.57, "direct_absorption_at_589_nm_per_μm": 0, "efficiency_of_an_ideal_solar_cell_0.5_μm_thick_by_direct_absorption_percent": 0.0}, "structure": {"cell": {"a": 10.75, "b": 7.426, "c": 8.781}, "sites": [["S", "4a", 0.0533, 0.0042, 0], ["S", "4a", 0.198, 0.4829, 0.0828], ["Cl", "4a", 0.0747, 0.5114, 0.2494], ["Cl", "4a", 0.1834, 0.9885, 0.84], ["O", "4a", 0.007, 0.8264, 0.4929], ["O", "4a", 0.1003, 0.9321, 0.1381], ["O", "4a", 0.144, 0.5407, 0.9437], ["O", "4a", 0.24, 0.3155, 0.5981], ["F", "4a", 0.0391, 0.1373, 0.4348], ["F", "4a", 0.2079, 0.6315, 0.6304]], "relaxed_in": "r²SCAN+rVV10", "starting_structure": "a calculated one from the Materials Project"}, "ground_state": {"method": "r²SCAN+rVV10", "program": "dft", "energy_above_hull_meV_per_atom": 0, "magnetic_order": "none"}, "notes_on_the_results": {"notes": ["Every transition is moved up by 1.25 eV, which makes the least direct gap 6.76 eV, as in HSE06. That is also its band gap, to within 0.02 eV.", "The transition across r²SCAN+rVV10's least direct gap, at Γ, is forbidden or nearly so: its Kane energy 2|p|²/m is under 0.01 eV. The first transition at that point whose mean Kane energy is 1 eV or more lies 1.44 eV higher.", "The polarisations' onsets lie close together: their spread, from where one reaches 1 per μm to where all do, is 0.03 eV.", "Up to 14 eV, the mean ε₂, smoothed by 0.1 eV, has 5 peaks, of which the lowest in energy and the most prominent are 0.99 at 7.8 eV, 4.5 at 8.7 eV, 3.3 at 9.9 eV and 3.9 at 11.2 eV."]}, "run_times": {"this_property": ["HSE06 single point with band energies (40 atoms, 8 k-points, bands at 4 k-points): 66 s on 16 vCPUs (Intel Xeon).", "r²SCAN+rVV10 single point with independent-particle optics (40 atoms, 24 k-points, 12-point k-mesh for the optics, 278 bands, k·p interpolation between the k-points): 82 s on 16 vCPUs (Intel Xeon).", "r²SCAN+rVV10 single point with independent-particle optics (40 atoms, 24 k-points, 1 k-point for the optics, 92 empty bands): 45 s on 16 vCPUs (Intel Xeon).", "Together these used 51 vCPU-minutes."]}}